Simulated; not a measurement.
{"formula": "HgTe", "space_group": "F-43m", "property": "dilute substitutional solute", "of": {"solute": "Sr"}, "method": {"name": "r²SCAN+rVV10 supercell, relaxed in a fixed cell and corrected for its strain", "program": "dft", "known_error": "In pure non-magnetic metals, plain r²SCAN missed 22 measured heats of solution by 0.13 eV on average and up to 0.5, 32 changes of volume by 0.6 Å³ and up to 3.8, with transition metals' the worst, and 18 bindings with a vacancy by 0.07 eV and up to 0.2, and all three heats at saturation were 0.3 to 0.7 eV too high; no compound was checked."}, "notes": ["One atom of Sr took the place of one of Hg or Te in a supercell of 54 atoms that repeats every 13.8 Å, and the atoms were relaxed in the fixed cell. Each of two unlike sites was calculated.", "No site between the atoms was calculated. Each relaxation kept its starting symmetry, so a lower form with less would have been missed. Zero-point motion and the entropy of vibrations are left out.", "The values leave out spin–orbit coupling."], "caution": "Some of these results are doubtful; see the notes after them.", "values": {"replaces": "Hg", "heat_of_solution_from_its_element_eV": -2.71, "chemical_potential_of_the_replaced_atom_for_that_heat_from_its_element_eV": -0.32, "heat_of_solution_at_saturation_eV": 1.37, "change_of_volume_Å3_per_solute_atom": 28.2}, "structure": {"cell": {"a": 6.526}, "sites": [["Hg", "4a", 0, 0, 0], ["Te", "4c", 0.25, 0.25, 0.25]], "relaxed_in": "r²SCAN+rVV10", "starting_structure": "a measured one from the Crystallography Open Database"}, "ground_state": {"method": "r²SCAN+rVV10", "program": "dft", "energy_above_hull_meV_per_atom": 0, "magnetic_order": "none"}, "notes_on_the_results": {"notes": ["Its heat of solution on Hg is −2.71 eV, counted from fcc Sr (space group Fm-3m, ferromagnetic in r²SCAN+rVV10, unlike the real metal; the moments lower it by about 8 meV per atom), so dissolving it gives off heat. That is for the growth of the host that favours the solute most, with a chemical potential, counted from the element at 0 K, of −0.32 eV for Hg, in equilibrium with elemental Te. It would be 1.44 eV on Te, in the growth that favours each. At saturation the heat on Hg is 1.37 eV, with chemical potentials, counted from the elements at 0 K, of −3.76 eV for Sr and 0.00 eV for Hg, in equilibrium with solid SrTe from the Materials Project. The higher that is, the less dissolves.", "Relaxing moves the nearest atoms: 4 Te by 0.29 Å outwards on average. By the cell's stress and the host's bulk modulus, each atom of Sr would swell the crystal by 28.2 Å³, or 81% of a mean atom's volume. For the fixed cell's strain, 0.04 eV has been taken off its energy there. For so large a misfit, larger cells changed the heats by up to 0.2 eV in our tests. No moment was put on the solute.", "With the Sr on Te, a check fails. The electrons or holes that it frees crowd the bands of so small a supercell, which can make its energy far too high. That bears only on a much dearer site's figure.", "Only the neutral solute was calculated. The host's bands only touch or overlap slightly, so the real crystal may have a gap, and a charged solute may then cost less.", "The remaining notes are on the crystal's structure and ground state.", "The ground state's bands, in r²SCAN+rVV10, touch or overlap only slightly, and that functional can close a real gap."]}, "run_times": {"this_property": ["Choice of a supercell: 4 s on 16 vCPUs (AMD EPYC).", "r²SCAN+rVV10 single point, 3 runs (2 atoms, 15×15×15 k-mesh): 7 to 9 s each on 4 vCPUs (AMD EPYC), summing to 23 s.", "r²SCAN+rVV10 single point, 2 runs (54 atoms, 5×5×5 k-mesh): 91 s to 1.8 min each on 16 vCPUs (AMD EPYC).", "r²SCAN+rVV10 relaxation in a fixed cell, 4 runs (54 atoms, 2×2×2 k-mesh): from 24 s (3 steps) to 43 s (6 steps) on 16 vCPUs (AMD EPYC), summing to 2.2 min.", "Together these used 91 vCPU-minutes.", "Its runs, timed or not, include those on the perfect crystal, but not any shared ones behind its elements' energies and its competing phases."]}}